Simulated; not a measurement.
{"title": "Dissociative adsorption, on bare monoclinic ZrO₂(-111): WF₆ dissociates at its bond to F", "sort": "dissociative adsorption", "process": "Steps of this sort occur in chemical vapour and atomic layer deposition. These molecules and this surface are one of many combinations that were calculated for comparison, and need not be a working process.", "equation": "WF₆ → WF₅* + F*", "notation": "A star marks what is bound to the surface.", "surface": "bare monoclinic ZrO₂(-111)", "molecules": ["WF₆, tungsten hexafluoride"], "series": [{"series": "on several surfaces: WF₆ dissociates at its bond to F", "what_changes": "the surface", "here": "bare monoclinic ZrO₂(-111)"}, {"series": "on bare monoclinic ZrO₂(-111): WF₆ loses one F after another, the first as it arrives from the gas", "what_changes": "the number of ligands already lost", "here": 0}], "method": {"slab": "The slab was cut from the bulk crystal, with 3 trilayers, of which the lowest is held. Its back is bare and relaxed. The cell has r²SCAN+rVV10's own lattice constants. For this record DFT relaxed all but the 36 held atoms of the slab's 108 (Zr₃₆O₇₂), in a periodic cell of 11.97 by 12.18 Å at 114° (1.33 nm²) that is 25 Å high. Any DFT that went into making the slab beforehand, as for its lattice constants, was done in our DFT code, another plane-wave PAW code.", "dft": "Plane-wave PAW DFT in VASP 6.6.1, with a cutoff of 500 eV, the Γ point alone, Gaussian smearing of 0.01 eV and a dipole correction. Each gas is one molecule in a box, at the same cutoff. The PAW datasets are VASP's F_GW_new, O_GW_new, W_sv_GW and Zr_sv_GW, whose projectors are applied in real space on slabs. Structures were converged on r²SCAN+rVV10's own forces, to 0.03 eV/Å unless a doubt says otherwise, by our optimiser, in which a learned potential only chooses the next point. Each energy is then a single point from a fresh start, with its total moment held at a whole number. Where a closed shell on a slab had orbitals that polarise easily, or a narrow gap, a start with opposed moments was tried too, and a triplet if that won, if the gap was narrow or, in r²SCAN+rVV10, if one atom had filled and empty levels close together. A molecule with a small gap was tried at other total moments. Other methods began from r²SCAN+rVV10's moments, and on a slab kept an open shell's total. The lowest state is given, and that search can miss a lower one. The values in HSE06-D3(BJ), rev-vdW-DF2 and RPBE are such single points on r²SCAN+rVV10's structures, and not those methods' own minima or saddles. RPBE has no dispersion term, so can put a state that dispersion binds, as it does a large adsorbed molecule, far too high. Short launches in RPBE start each run, seed its spins, and print the charges of r²SCAN+rVV10's orbitals, which they then hold still. Their energies and forces, of which VASP can warn, aren't used.", "search": "Paths were searched with the potential PET-MAD (PET-MAD-S 1.6, learned from r²SCAN without spin), with D3(BJ) added. From 16 choices of reacting atoms it relaxed 224 poses with the bonds half made, tried to climb from 32 of them to saddles, and drove the bonds from 20 other starts, and found 28 paths, repeats included. The choices were of these sorts: with the molecule's W brought to an O atom bonded to two Zr, and its F to a Zr atom bonded to six O, across the bond between those; with the molecule's W brought to an O atom bonded to two Zr, and its F to a Zr atom bonded to six O; with the molecule's W brought to an O atom bonded to three Zr, and its F to a Zr atom bonded to six O, across the bond between those; with the molecule's W brought to an O atom bonded to three Zr, and its F to a Zr atom bonded to six O; with the molecule's W brought to an O atom bonded to four Zr, and its F to a Zr atom bonded to six O; with the molecule's W brought to an O atom bonded to four Zr, and its F to a Zr atom bonded to six O, across the bond between those. A second learned potential made 178 further searches for saddles and relaxed 200 poses of the adsorbed gas. 8 of the lowest paths were then tried in DFT. The record gives one that runs downhill from the gas if there is one, and otherwise the lowest, preferring those without side reactions. Each saddle has a negative curvature in DFT, and was followed down on both sides. A lower path, or another reaction altogether, may exist. Any barrier between the gas and the path's start wasn't searched for in DFT.", "zero_point_terms": "They are harmonic, from the vibrations of 15 atoms at and around the reacting bonds, with all the others held. Each is for r²SCAN+rVV10's own states, and needn't suit a method whose value is between others. DFT's are from central differences of 0.03 Å, which soften the turning of an X–H, so that a free H₂'s or HF's reads up to about 200i cm⁻¹. "}, "known_errors": ["This sort of step missed our check against measurements. Against 2 measured activation energies of water's and methanol's sticking on Si(001), with zero-point terms added, r²SCAN+rVV10 was off by 0.45 eV on average (123% of their mean size), and too low in each. On the same structures the error was 0.27 eV (74%) in HSE06-D3(BJ), 0.33 eV (92%) in rev-vdW-DF2, 0.15 eV (40%) in RPBE. An apparent activation energy of sticking is only a rough measure of the saddle's energy from the gas. No precursor was checked. These checks, and any counts of repeated searches, are from calculations in our DFT code, another code. On our DFT code's structures for 81 cases, VASP's barriers and energies differed from that code's by a mean 0.016 eV in r²SCAN+rVV10 (1.4% of their mean size), by 0.009 eV or less in HSE06-D3(BJ) and RPBE (under 1%), and by 0.031 eV in rev-vdW-DF2 (3%). In the 38 quickest of 64 cases that were repeated whole, r²SCAN+rVV10's values differed by a median 0.013 eV (1%). But three of those searches ended with another path or site, and had values up to fourfold, or 1.5 eV, apart.", "In 97 random steps of this kind, searched with one potential, a second search with twice the tries found a path more than 0.1 eV lower, or one with no barrier, in 16, where barriers averaged 0.9 eV. Three slower ones hadn't ended, and neither search can find a mechanism that wasn't among its routes.", "In our DFT code, a finer k-mesh moved barriers and reaction energies by under 0.01 eV on average (under 1%), and by 0.17 eV at most.", "Energies are electronic ones, extrapolated to no smearing, with no zero-point, thermal or entropy terms and no spin–orbit coupling. They hold for this slab and coverage, and the slab's size wasn't varied for this case."], "doubts": ["Some of these results are doubtful; see the notes after them."], "reacting_bonds": {"site_and_mechanism": "with the molecule's W brought to an O atom bonded to two Zr, and its F to a Zr atom bonded to six O, across the bond between those", "bonds_to_form": ["W109–O107", "F110–Zr97"], "bonds_to_break": ["W109–F110"], "bonds_free_to_break_or_stay": ["O107–Zr97"]}, "outcome": "One saddle was found on the path.", "values": [{"quantity": "barrier", "definition": "The energy of the saddle less that of the adsorbed complex. The path itself starts 0.11 eV above the latter, and no barrier between those two was calculated.", "eV": {"r²SCAN+rVV10": 0.24, "HSE06-D3(BJ)": 0.23, "rev-vdW-DF2": 0.12, "RPBE": -0.05}, "agreement": "The slab's 3 methods with dispersion span 0.12 eV, or 50% of r²SCAN+rVV10's value. RPBE, without dispersion, has the opposite sign to r²SCAN+rVV10.", "zero_point_term_to_add_eV": {"r²SCAN+rVV10": -0.03}}, {"quantity": "saddle's energy from the gas", "definition": "The energy of the saddle less that of the reactants apart. It's negative where the saddle lies below the gas's level.", "eV": {"r²SCAN+rVV10": -2.36, "HSE06-D3(BJ)": -2.43, "rev-vdW-DF2": -1.94, "RPBE": -0.67}, "agreement": "The slab's 3 methods with dispersion agree on the sign, and span 0.49 eV, or 21% of r²SCAN+rVV10's value. RPBE, without dispersion, has the same sign as r²SCAN+rVV10.", "zero_point_term_to_add_eV": {"r²SCAN+rVV10": 0.04}}, {"quantity": "reverse barrier", "definition": "The energy of the saddle less that of the path's end.", "eV": {"r²SCAN+rVV10": 0.31, "HSE06-D3(BJ)": 0.38, "rev-vdW-DF2": 0.34, "RPBE": 0.4}, "agreement": "The slab's 3 methods with dispersion span 0.07 eV, or 23% of r²SCAN+rVV10's value.", "zero_point_term_to_add_eV": {"r²SCAN+rVV10": 0.0}}, {"quantity": "largest rise", "definition": "Each method's own largest rise from one state to a later one, between the reactants and the products, among the states that it calculated. In r²SCAN+rVV10 it's from the adsorbed complex to the saddle.", "eV": {"r²SCAN+rVV10": 0.24, "HSE06-D3(BJ)": 0.23, "rev-vdW-DF2": 0.12, "RPBE": 0.01}, "agreement": "The slab's 3 methods with dispersion span 0.12 eV, or 50% of r²SCAN+rVV10's value.", "zero_point_term_to_add_eV": {"r²SCAN+rVV10": -0.03}}, {"quantity": "adsorption energy", "definition": "The energy of the adsorbed complex less that of the reactants apart. It's negative where the gas binds, before it reacts. Places near the reacting sites were searched, and DFT also began from the lowest pose of a separate search over the whole face.", "eV": {"r²SCAN+rVV10": -2.6, "HSE06-D3(BJ)": -2.65, "rev-vdW-DF2": -2.06, "RPBE": -0.62}, "agreement": "The slab's 3 methods with dispersion agree on the sign, and span 0.59 eV, or 23% of r²SCAN+rVV10's value. RPBE, without dispersion, has the same sign as r²SCAN+rVV10.", "zero_point_term_to_add_eV": {"r²SCAN+rVV10": 0.06}}, {"quantity": "reaction energy", "definition": "The energy of the path's end less that of the reactants apart. It's negative where the step releases energy. The product is the minimum in which this path ends, and may not be the lowest.", "eV": {"r²SCAN+rVV10": -2.67, "HSE06-D3(BJ)": -2.81, "rev-vdW-DF2": -2.27, "RPBE": -1.07}, "agreement": "The slab's 3 methods with dispersion agree on the sign, and span 0.54 eV, or 20% of r²SCAN+rVV10's value. RPBE, without dispersion, has the same sign as r²SCAN+rVV10.", "zero_point_term_to_add_eV": {"r²SCAN+rVV10": 0.03}}, {"quantity": "reaction energy to the lowest product found", "definition": "The same equation's energy, to the lowest product of a separate search over sites and conformers, which a learned potential proposed and DFT relaxed. No path to that product was calculated. This case's series take this value. Its route or site, before it relaxed: with the molecule's W brought to an O atom bonded to four Zr, and its F to a Zr atom bonded to six O, across the bond between those. In it O79 is bonded to W109; Zr91 is bonded to O87, O70, O94, F114, O101, F110 and O103; W109 is bonded to O79, F112, F111, O101, F113, F115 and F114; F110 is bonded to Zr82, Zr91 and Zr97. The surface has also rebuilt (Zr61–O103 and Zr88–O103 formed, and Zr97–O103 parted), which the value includes.", "eV": {"r²SCAN+rVV10": -3.19, "HSE06-D3(BJ)": -3.32, "rev-vdW-DF2": -2.63, "RPBE": -1.27}, "agreement": "The slab's 3 methods with dispersion agree on the sign, and span 0.69 eV, or 22% of r²SCAN+rVV10's value. RPBE, without dispersion, has the same sign as r²SCAN+rVV10."}], "rate_constants": {"about": "log₁₀ of rates in s⁻¹ over one saddle at one site, by harmonic transition-state theory. Each takes its method's energies, and r²SCAN+rVV10's quantum vibrations of the atoms that the zero-point terms cover, with those under 50 cm⁻¹ raised to that. The spread is that of the methods with dispersion. It isn't the whole error, since tunnelling, other paths, anharmonic motion and the other atoms' entropy are left out. None is given where a barrier is too low for the theory, or from a molecule that the method binds by under 3kT. They haven't been checked against measurements, and aren't rates of growth or etching.", "tables": [{"of": "From the adsorbed complex over the saddle. The molecule can desorb instead, so this doesn't rank gases by how readily they react.", "rates": [{"celsius": 100, "log10_per_second": {"r²SCAN+rVV10": 10.5, "HSE06-D3(BJ)": 10.6, "rev-vdW-DF2": null, "RPBE": null}}, {"celsius": 200, "log10_per_second": {"r²SCAN+rVV10": 11.1, "HSE06-D3(BJ)": 11.2, "rev-vdW-DF2": null, "RPBE": null}}, {"celsius": 300, "log10_per_second": {"r²SCAN+rVV10": 11.6, "HSE06-D3(BJ)": 11.7, "rev-vdW-DF2": null, "RPBE": null}}, {"celsius": 400, "log10_per_second": {"r²SCAN+rVV10": 11.9, "HSE06-D3(BJ)": 12.0, "rev-vdW-DF2": null, "RPBE": null}}]}, {"of": "Backwards from the path's end over the saddle.", "rates": [{"celsius": 100, "log10_per_second": {"r²SCAN+rVV10": 8.1, "HSE06-D3(BJ)": 7.1, "rev-vdW-DF2": 7.7, "RPBE": 6.9}, "spread_in_decades": 1.0}, {"celsius": 200, "log10_per_second": {"r²SCAN+rVV10": 8.9, "HSE06-D3(BJ)": 8.2, "rev-vdW-DF2": 8.7, "RPBE": 8.0}, "spread_in_decades": 0.7}, {"celsius": 300, "log10_per_second": {"r²SCAN+rVV10": 9.5, "HSE06-D3(BJ)": 8.9, "rev-vdW-DF2": 9.3, "RPBE": 8.7}, "spread_in_decades": 0.6}, {"celsius": 400, "log10_per_second": {"r²SCAN+rVV10": 9.9, "HSE06-D3(BJ)": 9.4, "rev-vdW-DF2": 9.7, "RPBE": 9.3}, "spread_in_decades": 0.5}]}]}, "notes": ["HSE06-D3(BJ)'s exact exchange is on VASP's coarser grid (PRECFOCK = Fast). "], "states": {"about": "All of these are r²SCAN+rVV10's, unless a key names another method. An atom's number is its place in the cell, and a bonded neighbour is any atom within about 1.3 times the sum of the covalent radii, which at a saddle can be a mere contact. Energies count from the surface before the step, with any arriving gas far away. An imaginary wavenumber is from DFT's curvature along a direction that the optimiser's model gave, so its size is roughly a lower limit. A slab's gap and edges are those of the whole thin slab at its k-points, surface states and underside included, so they aren't the material's own. Where a molecule has no bound empty level, its LUMO is a state of its box. The dipole is the whole cell's, and is positive where its positive end is on top. Bader's charges are from VASP's smooth valence density, in basins that critic2 found, and in tests lay up to 0.23 e from those of our DFT code (about 6% of Si's, and 10% of H's). ", "in_order": [{"state": "the surface before the step", "is": "a minimum", "lengths_Å": {"O107–Zr97": 1.98}, "bonded_neighbours_Å": {"Zr97": "O107 1.98, O73 2.00, O94 2.13, O76 2.26, O103 2.27, O100 2.28", "O107": "Zr83 1.98, Zr97 1.98"}, "bader_charges_e": {"Zr97": 2.64, "O107": -1.21}, "gap_eV": {"r²SCAN+rVV10": 4.16, "HSE06-D3(BJ)": 5.25}, "band_edges_from_the_vacuum_eV": {"r²SCAN+rVV10": {"highest_filled": -6.88, "lowest_empty": -2.72}, "HSE06-D3(BJ)": {"highest_filled": -7.57, "lowest_empty": -2.32}}, "dipole_e_Å": 0.0}, {"state": "the arriving gas", "is": "a molecule of WF₆", "lengths_Å": {"W109–F110": 1.84}, "bonded_neighbours_Å": {"W109": "F110 1.84, F111 1.84, F114 1.84, F113 1.84, F112 1.84, F115 1.84", "F110": "W109 1.84"}, "bader_charges_e": {"W109": 3.44, "F110": -0.57}, "homo_lumo_gap_eV": {"r²SCAN+rVV10": 5.91, "HSE06-D3(BJ)": 7.31}}, {"state": "the adsorbed complex", "is": "a minimum off the path, the lowest that was found with the gas whole, which may lie at another site", "energy_eV": -2.6, "lengths_Å": {"W109–F110": 1.99, "W109–O101": 1.87, "F112–Zr88": 2.17}, "bonded_neighbours_Å": {"Zr88": "O96 2.00, O77 2.11, O86 2.12, O79 2.14, O67 2.17, O101 2.40, F112 2.17", "O101": "W109 1.87, Zr91 2.30, Zr88 2.40, Zr98 2.56", "W109": "F113 1.83, F114 1.83, F115 1.85, F110 1.99, F111 1.99, F112 2.08, O101 1.87", "F110": "W109 1.99, Zr91 2.30", "F112": "W109 2.08, Zr88 2.17"}, "bader_charges_e": {"Zr88": 2.69, "O101": -1.18, "W109": 3.34, "F110": -0.69, "F112": -0.72, "sum over the atoms from the gas": -0.42}, "gap_eV": {"r²SCAN+rVV10": 2.38, "HSE06-D3(BJ)": 3.38}, "dipole_e_Å": -0.4, "other_bonds_since_the_reactants": "Zr88–F112, Zr91–F110, Zr98–F111 and O101–W109 formed"}, {"state": "the path's start", "is": "a minimum", "energy_eV": -2.5, "lengths_Å": {"W109–O107": 1.85, "F110–Zr97": 2.14, "W109–F110": 2.11, "O107–Zr97": 2.32}, "bonded_neighbours_Å": {"Zr97": "O73 2.07, O94 2.07, O76 2.10, O103 2.19, O100 2.26, O107 2.32, F110 2.14", "O107": "W109 1.85, Zr83 2.23, Zr97 2.32", "W109": "F115 1.83, F113 1.87, F111 1.87, F114 1.88, F112 2.07, F110 2.11, O107 1.85", "F110": "W109 2.11, Zr97 2.14"}, "bader_charges_e": {"Zr97": 2.71, "O107": -1.14, "W109": 3.35, "F110": -0.71, "sum over the atoms from the gas": -0.46}, "gap_eV": {"r²SCAN+rVV10": 2.88, "HSE06-D3(BJ)": 3.89}, "dipole_e_Å": -0.69, "other_bonds_since_the_reactants": "Zr89–F112 formed"}, {"state": "the saddle", "is": "a saddle", "energy_eV": -2.36, "lengths_Å": {"W109–O107": 1.81, "F110–Zr97": 1.98, "W109–F110": 2.63, "O107–Zr97": 2.44}, "angles_deg": {"F110–W109–O107": 66, "Zr97–O107–W109": 110, "W109–F110–Zr97": 98, "O107–Zr97–F110": 68}, "bonded_neighbours_Å": {"Zr97": "F110 1.98, O94 2.08, O76 2.10, O73 2.12, O103 2.19, O100 2.31, O107 2.44", "O107": "W109 1.81, Zr83 2.30, Zr97 2.44", "W109": "O107 1.81, F115 1.82, F114 1.85, F113 1.86, F111 1.87, F112 2.02", "F110": "Zr97 1.98"}, "bader_charges_e": {"Zr97": 2.71, "O107": -1.1, "W109": 3.33, "F110": -0.72, "sum over the atoms from the gas": -0.46}, "gap_eV": {"r²SCAN+rVV10": 2.65, "HSE06-D3(BJ)": 3.68}, "dipole_e_Å": -0.6, "other_bonds_since_the_reactants": "Zr89–F112 formed"}, {"state": "the path's end", "is": "a minimum", "energy_eV": -2.67, "lengths_Å": {"W109–O107": 1.77, "F110–Zr97": 1.92, "W109–F110": 3.44, "O107–Zr97": 3.02}, "bonded_neighbours_Å": {"Zr97": "F110 1.92, O94 2.07, O76 2.10, O73 2.11, O103 2.18, O100 2.32", "O107": "W109 1.77, Zr83 2.33", "W109": "O107 1.77, F114 1.82, F115 1.83, F111 1.88, F113 1.94, F112 1.96", "F110": "Zr97 1.92"}, "bader_charges_e": {"Zr97": 2.69, "O107": -1.01, "W109": 3.31, "F110": -0.7, "sum over the atoms from the gas": -0.53}, "gap_eV": {"r²SCAN+rVV10": 2.31, "HSE06-D3(BJ)": 3.35}, "dipole_e_Å": -0.55, "other_bonds_since_the_reactants": "Zr89–F112 and Zr92–F113 formed"}]}, "structures": {"about": "Positions in Å of the reacting groups and the atoms that hold them, with the vacuum along +z. The slab is periodic in its plane, so two bonded atoms may be printed a cell apart. The minima and saddles are r²SCAN+rVV10's.", "the path's start": "O73 0.39 10.01 12.41; O76 -2.39 11.03 12.66; Zr83 2.20 9.16 13.26; Zr89 2.69 13.13 13.48; Zr92 5.20 10.71 13.65; O94 0.66 12.54 13.57; Zr97 -0.69 11.00 13.88; O100 -1.74 9.03 14.22; O103 -1.72 12.88 14.30; O107 1.25 10.28 14.94; W109 1.27 11.18 16.55; F110 -0.75 10.93 16.02; F111 2.06 12.08 17.99; F112 2.60 12.36 15.50; F113 2.84 10.19 16.77; F114 0.46 12.87 16.39; F115 0.55 10.05 17.80", "the saddle": "O73 0.41 10.01 12.45; O76 -2.39 11.04 12.68; Zr83 2.21 9.15 13.25; Zr89 2.70 13.14 13.47; Zr92 5.20 10.70 13.65; O94 0.67 12.56 13.64; Zr97 -0.70 11.02 13.94; O100 -1.75 8.98 14.16; O103 -1.72 12.92 14.30; O107 1.35 10.30 15.04; W109 1.55 11.15 16.62; F110 -0.96 10.80 15.90; F111 2.32 12.04 18.08; F112 2.64 12.48 15.56; F113 3.16 10.24 16.76; F114 0.45 12.64 16.60; F115 0.69 10.02 17.75", "the path's end": "O73 0.43 10.02 12.49; O76 -2.42 11.06 12.69; Zr83 2.24 9.11 13.23; Zr89 2.69 13.16 13.45; Zr92 5.20 10.69 13.73; O94 0.69 12.55 13.70; Zr97 -0.72 11.05 13.93; O100 -1.76 8.99 14.17; O103 -1.73 12.94 14.30; O107 1.87 10.23 15.24; W109 2.60 10.99 16.66; F110 -0.74 10.84 15.83; F111 3.53 12.04 17.92; F112 2.51 12.70 15.69; F113 4.39 10.88 15.90; F114 1.08 11.36 17.59; F115 2.95 9.45 17.58"}, "notes_on_the_results": {"doubts": ["In the lowest product the gas's fragment has pulled O79 away from the atoms that held it. The equation doesn't show that, and the energies include it."]}, "run_times": ["search for the step's paths with the learned potential PET-MAD and D3(BJ) (115 atoms): 6,681 s on 16 vCPUs (AMD EPYC).", "first guesses at the step's saddles with the learned potential PET-MAD and D3(BJ) (115 atoms): 492 s on 16 vCPUs (AMD EPYC).", "searches for saddles and their ends with a learned potential, and not DFT, 3 runs (115 atoms): 26 to 571 s each on one shared H100.", "turning groups about their bonds, with no energies: 2 s on 4 vCPUs (AMD EPYC).", "relaxations with a learned potential, and not DFT, 2 runs (115 atoms): 44 to 62 s each on one shared H100.", "checks of the proposed structures with the learned potential PET-MAD and D3(BJ), 2 runs (115 atoms): 36 to 1,577 s each on 8 vCPUs (AMD EPYC).", "r²SCAN+rVV10 relaxation in VASP, with the learned potential PET-MAD choosing the steps, 10 runs (108 to 115 atoms): 406 to 2,407 s each on 32 vCPUs (AMD EPYC, Intel Xeon).", "r²SCAN+rVV10 single point in VASP, after a rough start in RPBE, 13 runs (108 to 115 atoms): 285 to 596 s each on 32 vCPUs (AMD EPYC, Intel Xeon).", "r²SCAN+rVV10 relaxation of a molecule in VASP, with the learned potential PET-MAD choosing the steps (7 atoms): 1,359 s on 8 vCPUs (AMD EPYC).", "r²SCAN+rVV10 single point of a molecule in VASP, after a rough start in RPBE (7 atoms): 162 s on 8 vCPUs (AMD EPYC).", "r²SCAN+rVV10 search for saddles and their ends in VASP, with the learned potential PET-MAD choosing the steps (115 atoms): 15,034 s on 32 vCPUs (AMD EPYC).", "search for the lowest product with the learned potential PET-MAD and D3(BJ) (115 atoms): 568 s on 16 vCPUs (AMD EPYC).", "rev-vdW-DF2 single point in VASP, after a rough start in RPBE, 6 runs (108 to 115 atoms): 234 to 441 s each on 16 vCPUs (AMD EPYC).", "RPBE single point in VASP, after a rough start in RPBE, 6 runs (108 to 115 atoms): 192 to 333 s each on 16 vCPUs (AMD EPYC, Intel Xeon).", "HSE06-D3(BJ) single point in VASP, after a rough start in RPBE, 6 runs (108 to 115 atoms): 792 to 1,738 s each on 32 vCPUs (AMD EPYC, Intel Xeon).", "rev-vdW-DF2 single point of a molecule in VASP, after a rough start in RPBE (7 atoms): 128 s on 8 vCPUs (AMD EPYC).", "RPBE single point of a molecule in VASP, after a rough start in RPBE (7 atoms): 72 s on 8 vCPUs (AMD EPYC).", "HSE06-D3(BJ) single point of a molecule in VASP, after a rough start in RPBE (7 atoms): 55 s on 8 vCPUs (AMD EPYC).", "r²SCAN+rVV10 force constants by finite differences in VASP, 5 runs (108 to 115 atoms): 7,836 to 13,199 s each on 32 vCPUs (AMD EPYC, Intel Xeon).", "r²SCAN+rVV10 force constants by finite differences in VASP (7 atoms): 1,571 s on 8 vCPUs (AMD EPYC)."]}